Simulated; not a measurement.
{"formula": "Ba2Te3", "space_group": "P-1", "property": "Seebeck coefficient against doping and temperature", "of": {"carriers": "electrons"}, "method": {"name": "Boltzmann equation at a constant relaxation time, on r²SCAN's bands with spin–orbit coupling and without rVV10", "program": "The DFT code and BoltzTraP2 26.3.1", "known_error": "In our only tests with gaps over 1 eV in r²SCAN, on three oxides and TiCoSb, whose gaps reach 2.2 eV, it fell short of all 14 measured coefficients, typically by a third."}, "notes": ["BoltzTraP2 interpolated the bands from 645 k-points that symmetry leaves distinct, and misses further points near the edges by about 1 meV.", "Each mass is that of one parabolic band with as many electrons and the same conductivity or Seebeck coefficient. Those are of the electrons alone, and count the undoped crystal's own among them.", "While one sign of carrier conducts, the coefficient depends on how the relaxation time changes with energy, and not on its length. The second set of values has scattering in proportion to the density of states, which in doped crystals missed measurements by more, nearly always falling short, and sometimes had the wrong sign.", "The highest power factor is sought among the dopings of 10¹⁷ to 10²¹ per cm³ that give the coefficient the carriers' own sign, and leave the Fermi level within 0.5 eV of the gap.", "Doping only moves the Fermi level in the static crystal's bands, which is crude at 10²¹ per cm³. Phonon drag and polarons are left out, and whether the crystal can be so doped or so heated isn't calculated.", "The remaining notes are on the crystal's structure and ground state.", "Without spin–orbit coupling, a narrow gap in r²SCAN+rVV10 of a compound of Sb, Te, Hg or Tl can be too wide as well as too narrow."], "caution": "Some of these results are doubtful; see the notes after them.", "structure": {"cell": {"a": 5.289, "b": 5.881, "c": 7.133, "alpha": 84.03, "beta": 78.66, "gamma": 73.53}, "sites": [["Ba", "2i", 0.3325, 0.2874, 0.2334], ["Te", "1a", 0, 0, 0], ["Te", "2i", 0.3014, 0.3077, 0.7226]], "relaxed_in": "r²SCAN+rVV10", "starting_structure": "a calculated one from the Alexandria database"}, "values": {"net_doping_per_cm3": [1e+18, 1e+19, 1e+20, 1e+21], "seebeck_coefficient_microvolt_per_K": {"300 K": [-508, -311, -132, -40], "600 K": [-599, -402, -212, -73], "900 K": [-609, -456, -264, -99]}, "seebeck_coefficient_with_scattering_by_density_of_states_microvolt_per_K": {"300 K": [-466, -271, -96, -14], "600 K": [-547, -350, -161, -38], "900 K": [-578, -400, -208, -66]}, "seebeck_coefficient_by_axis_microvolt_per_K": {"best conducting": {"300 K": [-507, -310, -131, -40], "600 K": [-598, -401, -212, -75], "900 K": [-632, -457, -264, -101]}, "second": {"300 K": [-532, -335, -150, -33], "600 K": [-618, -420, -226, -54], "900 K": [-450, -458, -263, -69]}, "third": {"300 K": [-507, -310, -122, -13], "600 K": [-580, -382, -189, -31], "900 K": [-101, -414, -228, -51]}}, "conductivity_over_relaxation_time_1e18_per_ohm_m_s": {"300 K": [0.098, 0.98, 9.6, 81], "600 K": [0.093, 0.93, 9.1, 79], "900 K": [0.099, 0.88, 8.6, 76]}, "conductivity_over_relaxation_time_by_axis_1e18_per_ohm_m_s": {"best conducting": {"300 K": [0.28, 2.8, 27, 230], "600 K": [0.26, 2.6, 26, 220], "900 K": [0.27, 2.5, 24, 210]}, "second": {"300 K": [0.011, 0.11, 1.3, 14], "600 K": [0.013, 0.13, 1.3, 12], "900 K": [0.016, 0.13, 1.3, 11]}, "third": {"300 K": [0.0057, 0.056, 0.54, 2.8], "600 K": [0.005, 0.049, 0.47, 2.6], "900 K": [0.007, 0.042, 0.39, 2.3]}}, "undoped_seebeck_coefficient_microvolt_per_K": {"600 K": -551, "900 K": -413}, "undoped_seebeck_coefficient_with_scattering_by_density_of_states_microvolt_per_K": {"600 K": -790, "900 K": -563}, "undoped_seebeck_coefficient_by_axis_microvolt_per_K": {"best conducting": {"600 K": -819, "900 K": -592}, "second": {"600 K": 692, "900 K": 460}, "third": {"600 K": 260, "900 K": 239}}, "undoped_conductivity_over_relaxation_time_1e18_per_ohm_m_s": {"600 K": 0.00068, "900 K": 0.037}, "undoped_conductivity_over_relaxation_time_by_axis_1e18_per_ohm_m_s": {"best conducting": {"600 K": 0.0016, "900 K": 0.09}, "second": {"600 K": 0.00028, "900 K": 0.013}, "third": {"600 K": 0.00012, "900 K": 0.007}}, "undoped_carriers_of_each_sign_per_cm3": {"600 K": 5700000000000000.0, "900 K": 3.3e+17}, "fermi_level_above_the_conduction_band_bottom_eV": {"300 K": [-0.09, -0.03, 0.06, 0.28], "600 K": [-0.23, -0.11, 0.02, 0.27], "900 K": [-0.39, -0.22, -0.03, 0.26]}, "conductivity_mass_in_electron_masses": {"300 K": [0.29, 0.29, 0.29, 0.35], "600 K": [0.3, 0.3, 0.31, 0.36], "900 K": [0.32, 0.32, 0.33, 0.37]}, "seebeck_mass_in_electron_masses": {"300 K": [1.1, 1.1, 1.1, 1.3], "600 K": [1.1, 1.1, 1.1, 1.3], "900 K": [1.2, 1.2, 1.2, 1.2]}, "highest_power_factor_over_relaxation_time_1e10_W_per_m_K2_s": {"300 K": 17, "600 K": 48, "900 K": 83}, "doping_at_that_power_factor_per_cm3": {"300 K": 1e+20, "600 K": 4e+20, "900 K": 5e+20}, "seebeck_coefficient_at_that_power_factor_microvolt_per_K": {"300 K": -134, "600 K": -123, "900 K": -143}, "gap_of_these_bands_eV": 1.05}, "ground_state": {"method": "r²SCAN+rVV10", "program": "dft", "energy_above_hull_meV_per_atom": 72, "magnetic_order": "none"}, "notes_on_the_results": {"notes": ["The undoped crystal's own electrons and holes change the coefficient by 10 μV/K or more up to 10¹⁸ per cm³ at 900 K, and the second set's often at heavier doping and lower temperature too. Those values hang on the gap, and on giving electrons and holes the same relaxation time. r²SCAN usually makes a gap too narrow. HSE06 gives these bands a gap of 1.41 eV.", "The bands have a gap of 1.05 eV, against a gap of 1.08 eV without spin–orbit coupling.", "Within 0.3 eV of their bottom, the conduction bands have minima at the zone-boundary point k = (0.5, 0, 0) (one valley). Here k is in the reciprocal axes of the conventional cell. Valleys with a barrier of under 15 meV between them count as one.", "The undoped values hang on the gap, and the coefficient above all on the assumption that electrons and holes have the same relaxation time. At 600 K they hold only for a perfect crystal, since a real one's defects can outnumber so few carriers. At 600 K the coefficient can be tens of μV/K off, since the sums count no state over 18 kT from the Fermi level. At 300 K the gap is too wide for the sums to give them.", "The values without an axis are for grains of all orientations side by side. In so low a symmetry the axes are the conductivity's principal ones, which are found anew at each doping and temperature. It can conduct under 5% as well along the second and along the third as it does at best, so the coefficient there is of little use, and a few carriers of the other sign can set it."]}, "run_times": {"this_property": ["r²SCAN single point, 2 runs (5 atoms): 8 s (60 k-points) and 19 s (210 k-points) on 4 vCPUs (AMD EPYC).", "r²SCAN single point with band energies, 3 runs (5 atoms, 60 k-points): from 9 s (bands at 30 k-points) to 18 s (bands at 186 k-points) on 4 vCPUs (AMD EPYC), summing to 43 s.", "r²SCAN+SOC single point with band energies, 3 runs (5 atoms, 60 k-points): from 25 s (bands at 308 k-points) to 38 s (bands at 106 k-points) on 16 vCPUs, summing to 92 s.", "BoltzTraP2, band interpolation and Boltzmann transport (5 atoms, 6 bands, 645 irreducible k-points): 9 s on 4 vCPUs (AMD EPYC).", "BoltzTraP2, band interpolation and search for valleys (5 atoms, 6 bands, 645 irreducible k-points): 8 s on 4 vCPUs (AMD EPYC).", "Together these used 30 vCPU-minutes."]}}